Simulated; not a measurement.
{"property": "adsorption energy", "adsorbate": "BMe3", "adsorbate_name": "trimethylborane", "adsorbate_formula": "C3H9B", "surface": "bare cubic TaN(100), distorted", "series": ["Adsorption of compounds of B on bare cubic TaN(100), distorted, changing the ligands", "Adsorption of the compounds MMe3 on bare cubic TaN(100), distorted, changing the central atom M"], "definition": "The energy of the slab with one adsorbate, less those of the relaxed clean slab and the free adsorbate, so that a negative one means binding. It has no zero-point, thermal or spin–orbit term.", "method": "Plane-wave PAW DFT, with a dipole correction and Gaussian smearing of 0.2 eV, extrapolated to none. r²SCAN+rVV10 relaxed the slabs at a cutoff of 570 eV with a Γ-centred 3×3 mesh. rev-vdW-DF2 and vdW-DF2 each relaxed the lowest structure and its references again, with no search of its own (so a looser form may be lower in it) and with the slab scaled to its own lattice, at 510 eV (570 for vdW-DF2). The free adsorbate is in a box, at Γ with 0.01 eV of smearing, relaxed from a conformer that the learned potential OrbMol chose. The DFT code's cutoffs are the middle of a smooth edge, and its single points have its search for lower electronic states. The slab's runs have no spin.", "slab": "The slab was cut from the bulk crystal, with 3 atomic layers. The lowest is held at the bulk's places. The best arrangements from annealing with the learned potential PET-MAD-S were at most 0.01 eV lower in DFT. Its cell has 48 Ta and 48 N, and one adsorbate on one side, which is 0.65 per nm².", "search": "The learned potential PET-MAD with D3 and another learned potential proposed poses from 240 starts and 48 further moves. DFT took a few steps in 6 trials, and went on to relax 3. The search was for the whole molecule, and didn't look for its reactions, whose products may lie much lower. Starts were put in contact, so a barrier may lie between the gas and a structure here.", "known_errors": "Against 5 measured energies of small molecules on RuO₂, IrO₂ and TiN, r²SCAN+rVV10 failed our check. It missed them by 0.47 eV on average (41% of their mean), mostly binding too strongly. The other methods' errors in the energies were 31% in rev-vdW-DF2, 17% in vdW-DF2 and 36% in RPBE. None of those adsorbates had B. Against the RPA on its own structures, on Cu, Ru, Mo and TiN, r²SCAN+rVV10 bound molecules more strongly by 0.42 eV on average (44%, in 38 cases), and atoms and radicals by 0.45 eV (12%, in 17). rev-vdW-DF2 did so by 21% and 13%. In 70 random cases, two searches that were at least as thorough as this one differed by over 0.05 eV in five (by up to 1.2 eV, or about 50%), and in a sixth only one of them found a minimum with the molecule whole. So a lower structure is missed in a few per cent or more. In 25 cases, 1.3 to 2 times the area moved the energy by 0.02 eV on average (1%), and 0.19 at most. On ten metallic faces two more held layers moved CO's and O's energies by 0.06 eV on average (2%), and by 0.13 at most. ", "notes": ["Real cubic TaN has vacancies. This perfect, thin slab distorts, which lifts one top N in four and lowers the energy by about 0.17 eV for each top Ta. That pattern is this cell's, not a measured one, and an adsorbate can change it.", "The energies here count from a higher, metastable form."], "adsorption_energy_eV": {"r²SCAN+rVV10": -1.45, "rev-vdW-DF2": -1.14, "vdW-DF2": -0.58}, "agreement": "The 3 functionals agree on the sign. They span 0.87 eV, or 60% of r²SCAN+rVV10's value.", "log10_of_the_desorption_rate_per_s": {"about": "Only an estimate, which takes the binding energy for the barrier. Its prefactor of 1e16 per second is assumed, and could be off by two or three powers of ten. Each 0.1 eV of error in the energy is about another, and r²SCAN+rVV10 mostly binds too strongly, so the true rate is probably higher, and may lie outside the range. A reaction may come first.", "150 °C": {"r²SCAN+rVV10": -1, "range_over_the_functionals": [-1, 9]}, "300 °C": {"r²SCAN+rVV10": 3, "range_over_the_functionals": [3, 11]}}, "in_r²SCAN+rVV10": {"geometry": {"about": "A bond here is a distance within 0.4 Å of the sum of two covalent radii, or 0.3 Å with H.", "binding": "Its B is bonded to 1 N of the surface; 2 of its C are each bonded to 1 Ta of the surface; 2 of its H are each bonded to 1 Ta of the surface.", "bonds_to_the_surface": {"adsorbate B (which had bonds to 3 C) to surface N (which had bonds to 5 Ta)": {"ang": [1.61], "bond_index_ICOBI": [0.79]}, "adsorbate C (which had bonds to 1 B and 3 H) to surface Ta (which had 5 N among its neighbours)": {"ang": [2.67, 2.69], "bond_index_ICOBI": [0.13, 0.12]}, "adsorbate H (which had bonds to 1 C) to surface Ta (which had 5 N among its neighbours)": {"ang": [2.25, 2.25], "bond_index_ICOBI": [0.06, 0.06]}}, "height_of_its_lowest_B_over_the_outermost_N_ang": 1.69, "its_most_changed_bonds_free_and_adsorbed_ang": {"B–C": [[1.567, 1.662], [1.567, 1.658], [1.568, 1.618]], "C–H": [[1.091, 1.115], [1.099, 1.114], [1.091, 1.1], [1.094, 1.101]]}, "angles_free_and_adsorbed_deg": {"at its bonded B": [[119.6, 120.1, 120.3], [109.8, 110.3, 110.4]]}, "largest_move_in_the_slab_but_for_H_ang": {"N": 0.2}, "shortest_distance_to_its_periodic_images_ang": 7.83}, "parts_of_the_energy_eV": {"straining_the_slab": 0.14, "straining_the_adsorbate": 1.33, "joining_the_two_in_those_shapes": -2.92}, "rVV10's_term_within_the_whole_eV": -0.46, "bader_charges_e": {"net_on_the_adsorbate's_atoms": -0.03, "at_its_closest_bonds_before_and_after": {"adsorbate B (which had bonds to 3 C)": [2.08, 2.04], "surface N (which had bonds to 5 Ta)": [-1.67, -1.78], "adsorbate C (which had bonds to 1 B and 3 H)": [-0.67, -0.61], "adsorbate H (which had bonds to 1 C)": [-0.02, -0.09]}}, "dipole_of_the_free_adsorbate_debye": 0.04, "work_function_clean_and_covered_eV": [3.35, 3.41], "d_band_centre_of_the_clean_site_from_the_fermi_level_eV": {"Ta": 0.54}, "other_relaxed_structures": [{"binding": "Its B is bonded to 1 N of the surface; 2 of its C are each bonded to 1 Ta of the surface; 2 of its H are each bonded to 1 Ta of the surface.", "closest_bonds": ["adsorbate B (which had bonds to 3 C) to surface N (which had bonds to 5 Ta), 1.61 Å", "adsorbate C (which had bonds to 1 B and 3 H) to surface Ta (which had 5 N among its neighbours), 2.66 Å"], "energy_from_the_same_zero_eV": -1.41}], "structure": {"about": "In Å, from the slab's nearest atom, with z along the outward normal.", "cell_ang": [[12.409, 0.0, 0.0], [0.0, 12.409, 0.0], [0.0, 0.0, 26.0]], "adsorbate": ["B -0.44 0.01 1.54", "C 0.88 0.05 2.48", "H 0.65 0.06 3.55", "H 1.50 0.94 2.28", "H 1.53 -0.83 2.31", "C -1.33 -1.36 1.85", "H -1.77 -1.23 2.84", "H -2.25 -1.59 1.26", "H -0.73 -2.27 1.89", "C -1.36 1.37 1.83", "H -1.79 1.24 2.82", "H -2.29 1.57 1.25", "H -0.79 2.30 1.86"], "nearest_atoms_of_the_slab": ["N 0.00 0.00 0.00", "Ta -1.45 -1.45 -0.84", "Ta -1.45 1.45 -0.84", "N -3.11 3.10 -0.77", "N -3.11 -3.10 -0.77", "N 0.02 3.11 -0.59", "N -3.18 0.00 -0.77", "N 0.02 -3.11 -0.59", "Ta 1.40 1.44 -0.88", "Ta 1.40 -1.44 -0.88", "Ta -4.81 1.63 -0.89", "Ta -4.81 -1.63 -0.89", "N 3.07 0.00 -0.77", "Ta -1.46 4.74 -0.89", "Ta -1.46 -4.74 -0.89"]}}, "as_the_other_functionals_relaxed_it": {"rev-vdW-DF2": {"lattice_longer_by_percent": 0.4, "bond_from_its_B_to_N_ang": 1.61}, "vdW-DF2": {"lattice_longer_by_percent": 2.9, "binding": "Its B is bonded to 1 N of the surface.", "bond_from_its_B_to_N_ang": 1.67, "note": "Relaxed again without the adsorbate, its slab ended 0.05 eV below its first form in this functional, and its energies count from that lower one."}}, "orbital_levels_from_the_vacuum_eV": {"about": "An empty level within 1.2 eV of the vacuum is left out.", "r²SCAN+rVV10": {"free_adsorbate": {"highest_filled": -7.38}}}, "runs_below": "They are those on the slab with its adsorbate, and any that ran out of memory. The references' had like inputs, and are left out with their warnings. The first steps were stopped after six on purpose, which the DFT code can call a failure.", "run_times": ["run in the DFT code that needed more memory, 13 runs: 126 to 684 s each on 8 vCPUs (AMD EPYC, Intel Xeon).", "relaxations with a learned potential, and not DFT (109 atoms): 47 s on one shared H100.", "search for poses with the learned potential PET-MAD-S 1.6.0 and D3 (109 atoms): 1,140 s on 16 vCPUs (AMD EPYC).", "r²SCAN+rVV10 first steps from several poses in the DFT code, 2 runs (109 atoms): 1,019 to 2,474 s each on 16 vCPUs (AMD EPYC, Intel Xeon).", "r²SCAN+rVV10 relaxation, 3 runs (109 atoms): 425 to 3,327 s each on 16 vCPUs (AMD EPYC, Intel Xeon).", "r²SCAN+rVV10 single point, 2 runs (109 atoms): 935 to 1,531 s each on 16 vCPUs (AMD EPYC, Intel Xeon).", "rev-vdW-DF2 relaxation (109 atoms): 451 s on 16 vCPUs (AMD EPYC).", "rev-vdW-DF2 single point (109 atoms): 162 s on 16 vCPUs (AMD EPYC).", "vdW-DF2 relaxation (109 atoms): 945 s on 16 vCPUs (AMD EPYC).", "vdW-DF2 single point (109 atoms): 538 s on 16 vCPUs (Intel Xeon)."]}